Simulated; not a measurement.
{"formula": "Hf2ZrZnN", "space_group": "Cmcm", "property": "Bader charges", "method": {"name": "r²SCAN, with Bader's analysis of the density", "program": "our DFT code", "known_error": "In our tests on over 100 crystals, our DFT code's and VASP's mean charges of an element differed by 0.01 e in the median, and by about 0.3 e at most, in perchlorates, where our DFT code's match a calculation with all the electrons."}, "notes": ["A Bader charge is not an oxidation state: in a salt it's usually smaller, and in an alloy it also counts how the atoms share the space.", "Our own script averages the atoms' charges, and gives any maximum of the density on a bond between two like atoms of a non-metal or metalloid to those atoms.", "Electrons between the atoms, as in an electride, count as an atom's unless the density has a maximum there.", "The values leave out spin–orbit coupling."], "values": {"mean_charges_e": {"Hf": 1.23, "Zr": 1.19, "Zn": -1.64, "N": -2.01}, "mean_basin_volumes_Å3": {"Hf": 16.2, "Zr": 16.0, "Zn": 22.2, "N": 12.1}}, "structure": {"cell": {"a": 3.325, "b": 11.238, "c": 8.856}, "sites": [["Hf", "8f", 0, 0.3716, 0.0463], ["Zr", "4c", 0, 0.049, 0.25], ["Zn", "4c", 0, 0.7488, 0.25], ["N", "4a", 0, 0, 0]], "relaxed_in": "r²SCAN", "starting_structure": "a calculated one, made by putting other elements into a structure from the Materials Project or the Crystallography Open Database and relaxing it with the learned potential PET-OMat"}, "ground_state": {"method": "r²SCAN", "program": "our DFT code", "energy_above_hull_meV_per_atom": 3, "magnetic_order": "none"}, "run_times": {"this_property": ["Our DFT code, r²SCAN single point with Bader charges (10 atoms, 600 k-points): 47 s on 4 vCPUs (AMD EPYC)."]}}